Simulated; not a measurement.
{"series": "Ions by the loss of X from Al(NMe2)2X, in the gas", "what_changes": "the ligand X", "about": "These values are gathered from the members' own records, and the series may have further members that aren't given here. A pair of members is compared in the methods that have both. The methods disagree on it if two put it in opposite orders, each by more than any stated margin, and it's otherwise too close to tell if one is within that margin. Signs are counted likewise. A percentage is null where the mean size is within the margin. Agreement between methods doesn't show that they're right.", "quantities": [{"quantity": "the threshold at 0 K of dissociative attachment, with the electron on what is lost, in eV", "methods_and_checks": ["A threshold is the least energy that an electron has to bring for the parts at rest, with no barrier or resonance calculated, and a negative one means that the step gives out energy. Single points in PySCF, in a triple-zeta basis with diffuse functions (quadruple zeta for CCSD(T)), on ωB97X-D3(BJ) structures, with a shared spin–orbit shift and, unless the value is vertical, zero-point energy. A member may never have been made. Each ion has the lowest form that any start reached. Other isomers weren't searched for, and may lie lower. Thresholds of attachment aren't checked against measurements."], "members": [{"member": "e⁻ + AlH(NMe2)2 → Al(NMe2)2 + H⁻ (X = H)", "ωB97M-V": 3.05, "PBE0-D3(BJ)": 2.92, "r²SCAN-D4": 2.83, "B2GP-PLYP-D3(BJ)": 3.13, "CCSD(T)": 2.99}, {"member": "e⁻ + AlMe(NMe2)2 → Al(NMe2)2 + CH3⁻ (X = Me)", "ωB97M-V": 3.69, "PBE0-D3(BJ)": 3.53, "r²SCAN-D4": 3.43, "B2GP-PLYP-D3(BJ)": 3.58, "CCSD(T)": 3.55}, {"member": "e⁻ + AlCl(NMe2)2 → Al(NMe2)2 + Cl⁻ (X = Cl)", "ωB97M-V": 1.78, "PBE0-D3(BJ)": 1.6, "r²SCAN-D4": 1.56, "B2GP-PLYP-D3(BJ)": 1.7, "CCSD(T)": 1.72}, {"member": "e⁻ + Al(NMe2)3 → Al(NMe2)2 + NMe2⁻ (X = NMe2, dimethylamido)", "ωB97M-V": 3.61, "PBE0-D3(BJ)": 3.35, "r²SCAN-D4": 3.23, "B2GP-PLYP-D3(BJ)": 3.51, "CCSD(T)": 3.51}], "agreement": {"margin": 0.05, "all methods": {"on_each_member's_sign": {"agree": 4, "disagree": 0}, "on_each_pair's_order": {"agree": 5, "disagree": 0, "too_close_to_tell": 1}}, "PBE0-D3(BJ) against ωB97M-V": {"on_each_member's_sign": {"agree": 4, "disagree": 0}, "on_each_pair's_order": {"agree": 6, "disagree": 0}, "mean_difference": -0.182, "mean_absolute_difference_as_percent_of_the_mean_size": 6.0, "mean_absolute_difference_in_changes_between_members_as_percent_of_their_mean_size": 6.5}, "r²SCAN-D4 against ωB97M-V": {"on_each_member's_sign": {"agree": 4, "disagree": 0}, "on_each_pair's_order": {"agree": 6, "disagree": 0}, "mean_difference": -0.27, "mean_absolute_difference_as_percent_of_the_mean_size": 8.9, "mean_absolute_difference_in_changes_between_members_as_percent_of_their_mean_size": 8.3}, "B2GP-PLYP-D3(BJ) against ωB97M-V": {"on_each_member's_sign": {"agree": 4, "disagree": 0}, "on_each_pair's_order": {"agree": 6, "disagree": 0}, "mean_difference": -0.0525, "mean_absolute_difference_as_percent_of_the_mean_size": 3.1, "mean_absolute_difference_in_changes_between_members_as_percent_of_their_mean_size": 9.4}, "CCSD(T) against ωB97M-V": {"on_each_member's_sign": {"agree": 4, "disagree": 0}, "on_each_pair's_order": {"agree": 5, "disagree": 0, "too_close_to_tell": 1}, "mean_difference": -0.09, "mean_absolute_difference_as_percent_of_the_mean_size": 3.0, "mean_absolute_difference_in_changes_between_members_as_percent_of_their_mean_size": 4.5}}}, {"quantity": "the threshold at 0 K of dissociative ionisation, in eV", "methods_and_checks": ["A threshold is the least energy that an electron has to bring for the parts at rest, with no barrier or resonance calculated, and a negative one means that the step gives out energy. Single points in PySCF, in a triple-zeta basis with diffuse functions (quadruple zeta for CCSD(T)), on ωB97X-D3(BJ) structures, with a shared spin–orbit shift and, unless the value is vertical, zero-point energy. A member may never have been made. Each ion has the lowest form that any start reached. Other isomers weren't searched for, and may lie lower. The check that follows covers only the members that are marked as within it. On 16 measured thresholds of dissociative ionisation (of halomethanes, three hydrides and three carbonyls), ωB97M-V is off by a mean of 0.25 eV (2.1%), which passes the limit of 3% that was set beforehand, as do its trends."], "members": [{"member": "e⁻ + AlH(NMe2)2 → Al(NMe2)2⁺ + H + 2 e⁻ (X = H)", "ωB97M-V": 9.95, "PBE0-D3(BJ)": 9.87, "r²SCAN-D4": 9.94, "B2GP-PLYP-D3(BJ)": 9.84, "CCSD(T)": 9.98}, {"member": "e⁻ + AlMe(NMe2)2 → Al(NMe2)2⁺ + CH3 + 2 e⁻ (X = Me)", "ωB97M-V": 9.89, "PBE0-D3(BJ)": 9.83, "r²SCAN-D4": 9.73, "B2GP-PLYP-D3(BJ)": 9.74, "CCSD(T)": 9.87}, {"member": "e⁻ + AlCl(NMe2)2 → Al(NMe2)2⁺ + Cl + 2 e⁻ (X = Cl)", "ωB97M-V": 11.51, "PBE0-D3(BJ)": 11.48, "r²SCAN-D4": 11.56, "B2GP-PLYP-D3(BJ)": 11.42, "CCSD(T)": 11.51}, {"member": "e⁻ + Al(NMe2)3 → Al(NMe2)2⁺ + NMe2 + 2 e⁻ (X = NMe2, dimethylamido)", "ωB97M-V": 10.22, "PBE0-D3(BJ)": 10.11, "r²SCAN-D4": 10.06, "B2GP-PLYP-D3(BJ)": 10.18, "CCSD(T)": 10.29}], "agreement": {"margin": 0.05, "all methods": {"on_each_member's_sign": {"agree": 4, "disagree": 0}, "on_each_pair's_order": {"agree": 5, "disagree": 0, "too_close_to_tell": 1}}, "PBE0-D3(BJ) against ωB97M-V": {"on_each_member's_sign": {"agree": 4, "disagree": 0}, "on_each_pair's_order": {"agree": 5, "disagree": 0, "too_close_to_tell": 1}, "mean_difference": -0.07, "mean_absolute_difference_as_percent_of_the_mean_size": 0.7, "mean_absolute_difference_in_changes_between_members_as_percent_of_their_mean_size": 5.1}, "r²SCAN-D4 against ωB97M-V": {"on_each_member's_sign": {"agree": 4, "disagree": 0}, "on_each_pair's_order": {"agree": 6, "disagree": 0}, "mean_difference": -0.07, "mean_absolute_difference_as_percent_of_the_mean_size": 0.9, "mean_absolute_difference_in_changes_between_members_as_percent_of_their_mean_size": 15.2}, "B2GP-PLYP-D3(BJ) against ωB97M-V": {"on_each_member's_sign": {"agree": 4, "disagree": 0}, "on_each_pair's_order": {"agree": 6, "disagree": 0}, "mean_difference": -0.0975, "mean_absolute_difference_as_percent_of_the_mean_size": 0.9, "mean_absolute_difference_in_changes_between_members_as_percent_of_their_mean_size": 6.8}, "CCSD(T) against ωB97M-V": {"on_each_member's_sign": {"agree": 4, "disagree": 0}, "on_each_pair's_order": {"agree": 6, "disagree": 0}, "mean_difference": 0.02, "mean_absolute_difference_as_percent_of_the_mean_size": 0.3, "mean_absolute_difference_in_changes_between_members_as_percent_of_their_mean_size": 5.8}}}, {"quantity": "the threshold at 0 K of dissociative attachment, with the electron on what remains, in eV", "methods_and_checks": ["A threshold is the least energy that an electron has to bring for the parts at rest, with no barrier or resonance calculated, and a negative one means that the step gives out energy. Single points in PySCF, in a triple-zeta basis with diffuse functions (quadruple zeta for CCSD(T)), on ωB97X-D3(BJ) structures, with a shared spin–orbit shift and, unless the value is vertical, zero-point energy. A member may never have been made. Each ion has the lowest form that any start reached. Other isomers weren't searched for, and may lie lower. Thresholds of attachment aren't checked against measurements."], "members": [{"member": "e⁻ + AlH(NMe2)2 → Al(NMe2)2⁻ + H (X = H)", "ωB97M-V": 2.53, "PBE0-D3(BJ)": 2.41, "r²SCAN-D4": 2.47, "B2GP-PLYP-D3(BJ)": 2.56, "CCSD(T)": 2.49}, {"member": "e⁻ + AlMe(NMe2)2 → Al(NMe2)2⁻ + CH3 (X = Me)", "ωB97M-V": 2.46, "PBE0-D3(BJ)": 2.36, "r²SCAN-D4": 2.26, "B2GP-PLYP-D3(BJ)": 2.46, "CCSD(T)": 2.38}, {"member": "e⁻ + AlCl(NMe2)2 → Al(NMe2)2⁻ + Cl (X = Cl)", "ωB97M-V": 4.08, "PBE0-D3(BJ)": 4.02, "r²SCAN-D4": 4.09, "B2GP-PLYP-D3(BJ)": 4.14, "CCSD(T)": 4.02}, {"member": "e⁻ + Al(NMe2)3 → Al(NMe2)2⁻ + NMe2 (X = NMe2, dimethylamido)", "ωB97M-V": 2.79, "PBE0-D3(BJ)": 2.65, "r²SCAN-D4": 2.59, "B2GP-PLYP-D3(BJ)": 2.9, "CCSD(T)": 2.8}], "agreement": {"margin": 0.05, "all methods": {"on_each_member's_sign": {"agree": 4, "disagree": 0}, "on_each_pair's_order": {"agree": 5, "disagree": 0, "too_close_to_tell": 1}}, "PBE0-D3(BJ) against ωB97M-V": {"on_each_member's_sign": {"agree": 4, "disagree": 0}, "on_each_pair's_order": {"agree": 5, "disagree": 0, "too_close_to_tell": 1}, "mean_difference": -0.105, "mean_absolute_difference_as_percent_of_the_mean_size": 3.5, "mean_absolute_difference_in_changes_between_members_as_percent_of_their_mean_size": 5.1}, "r²SCAN-D4 against ωB97M-V": {"on_each_member's_sign": {"agree": 4, "disagree": 0}, "on_each_pair's_order": {"agree": 6, "disagree": 0}, "mean_difference": -0.113, "mean_absolute_difference_as_percent_of_the_mean_size": 4.0, "mean_absolute_difference_in_changes_between_members_as_percent_of_their_mean_size": 15.0}, "B2GP-PLYP-D3(BJ) against ωB97M-V": {"on_each_member's_sign": {"agree": 4, "disagree": 0}, "on_each_pair's_order": {"agree": 6, "disagree": 0}, "mean_difference": 0.05, "mean_absolute_difference_as_percent_of_the_mean_size": 1.7, "mean_absolute_difference_in_changes_between_members_as_percent_of_their_mean_size": 7.0}, "CCSD(T) against ωB97M-V": {"on_each_member's_sign": {"agree": 4, "disagree": 0}, "on_each_pair's_order": {"agree": 6, "disagree": 0}, "mean_difference": -0.0425, "mean_absolute_difference_as_percent_of_the_mean_size": 1.6, "mean_absolute_difference_in_changes_between_members_as_percent_of_their_mean_size": 5.7}}}]}